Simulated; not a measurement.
{"formula": "KCO2N3", "space_group": "P2_1/c", "property": "lattice thermal conductivity", "of": {"temperature_K": 600}, "method": {"name": "the phonons' Boltzmann equation with three-phonon, four-phonon and isotope scattering, and wave-like tunnelling between branches, on forces from r²SCAN", "program": "The DFT code, phono3py 4.13 and FourPhonon 1.3, with our own scripts for the force constants", "known_error": "In our tests near 300 K, some in PBEsol, crystals that were too anharmonic for this method or had imaginary modes came out at 0.3 to 4 times the measured value."}, "notes": ["The crystal is taken as perfectly ordered, and any mixing of its elements on one kind of site, as in a solid solution, would usually lower the conductivity, and greatly if their masses differ widely.", "An element's sites are numbered in the order in which the structure lists them.", "Wavevectors q are in the reciprocal axes of the conventional cell.", "The remaining notes are on the crystal's structure and ground state.", "The gap in r²SCAN is typically 20 to 30% too narrow, by our tests."], "caution": "Some of these results are doubtful; see the notes after them.", "structure": {"cell": {"a": 6.862, "b": 7.439, "c": 8.533, "beta": 108.72}, "sites": [["K", "4e", 0.1488, 0.1026, 0.3563], ["C", "4e", 0.4353, 0.0607, 0.7923], ["O", "4e", 0.1099, 0.7212, 0.4745], ["O", "4e", 0.4226, 0.6969, 0.0013], ["N", "4e", 0.2586, 0.045, 0.7265], ["N", "4e", 0.2985, 0.7014, 0.5361], ["N", "4e", 0.3635, 0.5647, 0.6429]], "relaxed_in": "r²SCAN", "starting_structure": "a calculated one from the Materials Project"}, "values": {"conductivity_W_per_m_K": null}, "ground_state": {"method": "r²SCAN", "program": "dft", "energy_above_hull_meV_per_atom": 666, "magnetic_order": "none"}, "notes_on_the_results": {"notes": ["The conductivity isn't settled, since at 600 K the calculated widths of its phonons are on average 60.2% of their frequencies, counting none as over 100%, and we trust this perturbation theory only up to 8%. Without four-phonon scattering, whose calculated rates are unsure once they are so high, the mean width would be 10.4%. The fitted force constants give no imaginary phonon.", "The solution itself came to 1.13 W/(m K), as a mean over directions. That and the figures below may be far off, and count as no values. In our tests, crystals that were too anharmonic mostly came out at 0.4 to 0.9 times their measured conductivities, but CuI at 4 times. The force constants were fitted to the forces in 70 randomly displaced supercells, with Born charges found by perturbation theory with r²SCAN.", "By direction, the solution came to 2.03 W/(m K) along a, 0.63 along b and 0.46 along c, and its principal values are 0.46, 0.63 and 2.30. The lowest lies 4° from c.", "The heat capacity is 2.29 MJ/(m³ K). In displacements as large as classical thermal motion's, the cubic forces are 21% of the harmonic ones. The strongest bonds set that figure, which says little of a loosely held atom. Over all the modes, most of which carry little heat, the phonons' widths are on average 60.2% of their frequencies, and would be 10.4% without four-phonon scattering. Four-phonon collisions make 58% of the scattering of those that carry the heat.", "Half of the heat is carried by phonons below 33 cm⁻¹, and nine tenths below 99, in a spectrum that reaches 2249 and whose widest gap runs from 1506 to 2225. Half is carried by free paths of over 1.2 nm, in modes that hold 0.47% of the heat capacity. Half is carried by phonons that are faster than 2.1 km/s, and half by those that live longer than 0.53 ps. These medians follow whichever modes still carry the heat, so more scattering can raise them. Those figures are of the mean over directions. In the worst one, half of the heat is carried by modes that hold 0.25% of the heat capacity, and the carriers' velocities have a median component that way of 1.7 km/s, and their lifetimes a median of 0.55 ps. In the best, those are 0.42%, 1.7 km/s and 0.40 ps.", "By frequency, in steps of 20 cm⁻¹ from zero, the shares of the heat are 17, 47, 17, 5, 4, 3 and 2%, with 5% above 140. By branch, counted from the lowest at each wavevector, the first 6 carry 28, 27, 23, 2, 2 and 1%, and the other 78 together 17%.", "These are the 8 modes with the largest shares of the heat on this mesh of 175 wavevectors, each with its number of equivalent wavevectors, its frequency, speed and lifetime, and their joint share: branch 3 at q = (1/7, 0, −1/5), ×2, 35 cm⁻¹, 3.6 km/s, 0.89 ps, 4.5%; branch 2 at q = (0, 1/5, 0), ×2, 22 cm⁻¹, 2.3 km/s, 1.6 ps, 4.1%; branch 3 at q = (0, 0, 1/5), ×2, 31 cm⁻¹, 3.8 km/s, 0.67 ps, 3.7%; branch 3 at q = (0, 1/5, 0), ×2, 24 cm⁻¹, 2.6 km/s, 1.2 ps, 3.7%; branch 3 at q = (1/7, 0, 0), ×2, 33 cm⁻¹, 4.3 km/s, 0.56 ps, 3.5%; branch 1 at q = (0, 0, 1/5), ×2, 18 cm⁻¹, 2.1 km/s, 1.7 ps, 3.1%; branch 2 at q = (0, 1/5, 1/5), ×4, 29 cm⁻¹, 2.2 km/s, 0.76 ps, 2.6%; branch 1 at q = (1/7, 1/5, 0), ×4, 23 cm⁻¹, 2.1 km/s, 0.85 ps, 2.6%. The modes nearest Γ also stand for the longer waves that the mesh misses, so their shares, and those of the lowest frequencies, depend on the mesh. The four-phonon rates are sampled at random, so the lifetime and share of a mode that is scattered mostly that way can be far off.", "It would be 14% higher without four-phonon scattering, the same with one isotope of each element, and the same by relaxation times, which treat every collision as resisting the flow. Tunnelling between modes gives 95% of it, or 1.1 W/(m K), which is left out of the shares of the heat above. In grains of 100 nm, whose walls scatter every phonon, it is 1.13 W/(m K), or 100% as much. That includes 1.1 W/(m K) of tunnelling, which was calculated again with the walls' scattering added to the modes' widths. Of the heat in those grains, tunnelling aside, half is carried below 34 cm⁻¹ and nine tenths below 100, and the lowest three branches carry 77%. With tunnelling, the conductivity within such a grain is 2.03 W/(m K) along a, 0.63 along b and 0.46 along c. Tunnelling isn't calculated again for the mean values without four-phonon scattering and with one isotope of each element, but is held at 1.1 W/(m K).", "By the fitted force constants, the lowest optical mode at Γ is 58 cm⁻¹, with 53% of its kinetic energy on O (43% on O1 and 10% on O2) and 36% on N (14% on N2 and 12% on N3); and the lowest mode of the waves that double the cell, at q = (0, 1/2, 1/2), is 38 cm⁻¹, with 40% of its kinetic energy on K, 27% on O (16% on O2 and 11% on O1) and 26% on N (11% on N1). Under 40 cm⁻¹ the fit can be off by tens of cm⁻¹, and can hide a weak instability. A mode can be low because its atoms are heavy, so these shares needn't show which atom is held most loosely.", "At 600 K its phonons are strongly damped. Heat then also shifts their frequencies, which is left out, and can change the value by a third or more. The widths and the four-phonon share may be too high, and the conductivity too low, since the crystal has stiff bonds, with phonons up to 2249 cm⁻¹, and where such bonds swing, as in a molecular ion, this method can overstate four-phonon scattering.", "A separate calculation of its harmonic spectrum, by frozen waves, found no imaginary mode at its own wavevectors."]}, "run_times": {"this_property": ["Drawing of randomly displaced supercells: 3 s on 4 vCPUs (Intel Xeon).", "r²SCAN single point, 56 runs: from 14 s (84 atoms, 4 k-points) to 3.0 min (140 atoms, 4 k-points) on 4 vCPUs, summing to 41 min.", "r²SCAN single point, 3 runs (140 atoms, 4 k-points): 3 s each on one H100 GPU, summing to 9 s.", "r²SCAN single point, 15 runs: from 6 s (84 atoms, 4 k-points) to 39 s (140 atoms, 4 k-points) on 16 vCPUs, summing to 3.3 min.", "r²SCAN DFPT permittivity and Born charges with their ground state (28 atoms, 24 k-points, further k-points of its own for the field's response): 44 s on 16 vCPUs (Intel Xeon).", "phono3py and FourPhonon, phonon Boltzmann transport with three-phonon scattering and randomly sampled four-phonon processes, after a fit of force constants to given forces (28 atoms, 175 three-phonon q-points): 6.0 min on 16 vCPUs (AMD EPYC).", "Together these used 5.4 vCPU-hours and 9 s of an H100."]}}